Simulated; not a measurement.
{"title": "AlCH₃(g) + NH₂* → NH(AlH(CH₃))*, at a surface Al atom on otherwise H-covered AlN(0001)", "sort": "insertion in a surface bond", "process": "epitaxy on AlN from the vapour, or its doping, pretreatment or contamination", "equation": "AlCH₃(g) + NH₂* → NH(AlH(CH₃))*", "surface": "H-covered AlN(0001): the face that ends in Al. Three top atoms in four bear H, except at the reacting site. The site is two neighbouring top atoms (Al and Al), of which the first bears NH₂ and the second H. The step takes place at the first of those two atoms. In the equation, * marks a group on the surface.", "molecules": ["monomethylaluminium"], "series": [{"series": "insertion in a surface bond, as the reaction changes (crystal: AlN; face: (0001); cover of the other sites: H; other atom's group: H; at a surface Al atom, with one top atom in four uncovered)", "what_changes": "the reaction", "here": "AlCH₃(g) + NH₂* → NH(AlH(CH₃))*"}, {"series": "insertion in a surface bond, as the crystal changes (reaction: AlCH₃(g) + NH₂* → NH(AlH(CH₃))*; face: (0001); cover of the other sites: H; other atom's group: H)", "what_changes": "the crystal", "here": "AlN, at a surface Al atom, with one top atom in four uncovered"}], "method": {"slab": "The slab has 8 atomic layers, and was built at the bulk's r²SCAN+rVV10 lattice constants. Its lowest two layers are held, as is the underside's ending of H on three dangling bonds in four and BF₃ on the fourth. The top's reconstruction and cover were chosen, and weren't tested against others. For this record DFT relaxed all but the 45 held atoms of the slab's 128 (Al₄₈B₃N₄₉H₁₉F₉), in a periodic cell of 10.75 by 10.75 Å at 120° (1.00 nm²) that is 27.5 Å high.", "dft": "Plane-wave PAW DFT in our DFT code, with a cutoff of 570 eV (around which the plane waves fade out), a 2×2 mesh of k-points shifted from Γ by 0.5 and 0.5 of a step, Gaussian smearing of 0.02 eV and a dipole correction. Each gas is one molecule in a box, at the same cutoff. Structures were converged on r²SCAN+rVV10's own forces, to 0.03 eV/Å unless a doubt says otherwise, by our optimiser, in which a learned potential only chooses the next point. Each energy is then a single point with a search for lower electronic states, magnetic ones included. The values in HSE06-D3(BJ), rev-vdW-DF2 and RPBE are such single points on r²SCAN+rVV10's structures, and not those methods' own minima or saddles. RPBE has no dispersion term, so can put a state that dispersion binds, as it does a large adsorbed molecule, far too high.", "search": "Paths were searched with the potential PET-MAD (PET-MAD-S 1.6, learned from r²SCAN without spin), with D3(BJ) added. From 2 choices of reacting atoms it relaxed 112 poses with the bonds half made, tried to climb from 20 of them to saddles, and drove the bonds from 26 other starts, and found 7 paths, repeats included. 3 of the lowest paths were then tried in DFT. The record gives one that runs downhill from the gas if there is one, and otherwise the lowest, preferring those without side reactions. Each saddle has a negative curvature in DFT, and was followed down on both sides. A lower path, or another reaction altogether, may exist. Any barrier between the gas and the path's start wasn't searched for in DFT.", "zero_point_terms": "They are harmonic, from the vibrations of 10 atoms at and around the reacting bonds, with all the others held. Each is for r²SCAN+rVV10's own states, and needn't suit a method whose value is between others.", "warnings": "The optimiser's points go through the program's interface for dynamics, which can warn of a trajectory's energy whenever the search jumps to an unrelated structure. A real change of electronic state at a given structure shows against its single point, and is then listed as a doubt."}, "known_errors": ["This sort of step hasn't been checked against measurements. Where 17 of our saddles' energies from the gas were set against experiments, mostly for small molecules on silicon and metals, r²SCAN+rVV10 was off by 0.38 eV on average (70% of their mean size), and too low in 16. On the same structures the error was 0.30 eV (55%) in rev-vdW-DF2, 0.28 eV (51%) in RPBE.", "In 94 random steps of this kind, a second search with two to four times the tries found a path more than 0.1 eV lower, or one with no barrier, in 6, where barriers averaged 1.0 eV. Six slower ones hadn't ended, and neither search can find a mechanism that wasn't among its routes.", "On our structures, mostly of non-metals, VASP's single points repeated 133 of r²SCAN+rVV10's barriers to 0.008 eV on average (1% of their mean size), and 159 reaction energies to 0.012 eV (1%). A finer k-mesh moved such values by under 0.01 eV on average (under 1%), and by 0.17 eV at most.", "Energies are electronic ones, extrapolated to no smearing, with no zero-point, thermal or entropy terms and no spin–orbit coupling. They hold for this slab and coverage, and the slab's size wasn't varied for this case."], "doubts": ["Some of these results are doubtful; see the notes after them."], "reacting_bonds": {"site_and_mechanism": "the Al atom enters the N–H bond", "bonds_to_form": ["Al129–N126", "Al129–H127"], "bonds_to_break": ["N126–H127"]}, "outcome": "Two saddles were found on the path.", "values": [{"quantity": "barrier", "definition": "The energy of saddle 1 less that of the path's start. The barrier leaves out saddle 2, since intermediate 1 already has the bonding of the path's end, but for which of some like atoms is which.", "eV": {"r²SCAN+rVV10": 0.86, "HSE06-D3(BJ)": 0.79, "rev-vdW-DF2": 0.59, "RPBE": 0.67}, "agreement": "The slab's 3 methods with dispersion span 0.27 eV, or 31% of r²SCAN+rVV10's value.", "zero_point_term_to_add_eV": {"r²SCAN+rVV10": -0.18}}, {"quantity": "saddle's energy from the gas", "definition": "The energy of saddle 1 less that of the reactants apart. It's negative where the saddle lies below the gas's level.", "eV": {"r²SCAN+rVV10": -1.59, "HSE06-D3(BJ)": -1.49, "rev-vdW-DF2": -1.31, "RPBE": -0.84}, "agreement": "The slab's 3 methods with dispersion agree on the sign, and span 0.28 eV, or 18% of r²SCAN+rVV10's value. RPBE, without dispersion, has the same sign as r²SCAN+rVV10.", "zero_point_term_to_add_eV": {"r²SCAN+rVV10": -0.07}}, {"quantity": "reverse barrier", "definition": "The energy of saddle 1 less that of the path's end. It's the largest such rise on the way back from the path's end.", "eV": {"r²SCAN+rVV10": 2.09, "HSE06-D3(BJ)": 2.11, "rev-vdW-DF2": 1.89, "RPBE": 1.9}, "agreement": "The slab's 3 methods with dispersion span 0.22 eV, or 11% of r²SCAN+rVV10's value.", "zero_point_term_to_add_eV": {"r²SCAN+rVV10": -0.07}}, {"quantity": "adsorption energy, with the surface already a radical", "definition": "The energy of the path's start less that of the reactants apart. In that state the surface already has unpaired spins, so the gas isn't merely adsorbed. Only places near the reacting sites were searched.", "eV": {"r²SCAN+rVV10": -2.45, "HSE06-D3(BJ)": -2.28, "rev-vdW-DF2": -1.9, "RPBE": -1.51}, "agreement": "The slab's 3 methods with dispersion agree on the sign, and span 0.55 eV, or 22% of r²SCAN+rVV10's value. RPBE, without dispersion, has the same sign as r²SCAN+rVV10.", "zero_point_term_to_add_eV": {"r²SCAN+rVV10": 0.11}}, {"quantity": "reaction energy", "definition": "The energy of the path's end less that of the reactants apart. It's negative where the step releases energy. The product is the minimum in which this path ends, and may not be the lowest.", "eV": {"r²SCAN+rVV10": -3.69, "HSE06-D3(BJ)": -3.6, "rev-vdW-DF2": -3.21, "RPBE": -2.74}, "agreement": "The slab's 3 methods with dispersion agree on the sign, and span 0.48 eV, or 13% of r²SCAN+rVV10's value. RPBE, without dispersion, has the same sign as r²SCAN+rVV10.", "zero_point_term_to_add_eV": {"r²SCAN+rVV10": 0.0}}], "rate_constants": {"about": "log₁₀ of rates in s⁻¹ over one saddle at one site, by harmonic transition-state theory. Each takes its method's energies, and r²SCAN+rVV10's quantum vibrations of the atoms that the zero-point terms cover, with those under 50 cm⁻¹ raised to that. The spread is that of the methods with dispersion. It isn't the whole error, since tunnelling, other paths, anharmonic motion and the other atoms' entropy are left out. None is given where a barrier is too low for the theory, or from a molecule that the method binds by under 3kT. They haven't been checked against measurements, and aren't rates of growth or etching.", "tables": [{"of": "From the path's start over saddle 1. The molecule can desorb instead, so this doesn't rank gases by how readily they react.", "rates": [{"celsius": 1100, "log10_per_second": {"r²SCAN+rVV10": 10.4, "HSE06-D3(BJ)": 10.6, "rev-vdW-DF2": 11.4, "RPBE": 11.1}, "spread_in_decades": 1.0}, {"celsius": 1350, "log10_per_second": {"r²SCAN+rVV10": 10.8, "HSE06-D3(BJ)": 11.0, "rev-vdW-DF2": 11.7, "RPBE": 11.4}, "spread_in_decades": 0.9}, {"celsius": 1600, "log10_per_second": {"r²SCAN+rVV10": 11.1, "HSE06-D3(BJ)": 11.3, "rev-vdW-DF2": 11.9, "RPBE": 11.7}, "spread_in_decades": 0.8}]}, {"of": "Backwards from the path's end over saddle 1.", "rates": [{"celsius": 1100, "log10_per_second": {"r²SCAN+rVV10": 5.5, "HSE06-D3(BJ)": 5.4, "rev-vdW-DF2": 6.2, "RPBE": 6.2}, "spread_in_decades": 0.8}, {"celsius": 1350, "log10_per_second": {"r²SCAN+rVV10": 6.7, "HSE06-D3(BJ)": 6.6, "rev-vdW-DF2": 7.3, "RPBE": 7.3}, "spread_in_decades": 0.7}, {"celsius": 1600, "log10_per_second": {"r²SCAN+rVV10": 7.5, "HSE06-D3(BJ)": 7.5, "rev-vdW-DF2": 8.1, "RPBE": 8.0}, "spread_in_decades": 0.6}]}]}, "states": {"about": "All of these are r²SCAN+rVV10's, unless a key names another method. An atom's number is its place in the cell, and a bonded neighbour is any atom within about 1.3 times the sum of the covalent radii, which at a saddle can be a mere contact. Energies count from the surface before the step, with any arriving gas far away. An imaginary wavenumber is from DFT's curvature along a direction that the optimiser's model gave, so its size is a lower limit. Stiff vibrations are the harmonic ones above 1300 cm⁻¹, of the atoms around the reacting bonds alone. Atoms' moments are Hirshfeld's. A slab's gap and edges are those of the whole thin slab at its k-points, surface states and underside included, so they aren't the material's own. Those points omit Γ, so they can overstate even the slab's gap, and serve only to compare states. Where a molecule has no bound empty level, its LUMO is a state of its box. The dipole is the whole cell's, and is positive where its positive end is on top.", "in_order": [{"state": "the surface before the step", "is": "a minimum", "lengths_Å": {"N126–H127": 1.02}, "stiff_vibrations_per_cm": [1553, 3384, 3486], "bonded_neighbours_Å": {"N126": "H128 1.02, H127 1.02, Al6 2.00, Al10 2.02", "H127": "N126 1.02"}, "bader_charges_e": {"N126": -1.65, "H127": 0.41}, "gap_eV": {"r²SCAN+rVV10": 4.24, "HSE06-D3(BJ)": 5.02}, "band_edges_from_the_vacuum_eV": {"r²SCAN+rVV10": {"highest_filled": -7.56, "lowest_empty": -3.32}, "HSE06-D3(BJ)": {"highest_filled": -8.07, "lowest_empty": -3.04}}, "dipole_e_Å": 0.08}, {"state": "the arriving gas", "is": "a molecule of AlCH₃", "stiff_vibrations_per_cm": [1418, 1418, 2980, 3055, 3056], "bonded_neighbours_Å": {"Al129": "C130 1.98"}, "bader_charges_e": {"Al129": 0.81}, "homo_lumo_gap_eV": {"r²SCAN+rVV10": 2.89, "HSE06-D3(BJ)": 3.46}}, {"state": "the path's start", "is": "a minimum", "energy_eV": -2.45, "lengths_Å": {"Al129–N126": 1.91, "Al129–H127": 2.48, "N126–H127": 1.02}, "stiff_vibrations_per_cm": [1436, 1443, 1532, 3022, 3101, 3112, 3356, 3421], "bonded_neighbours_Å": {"N126": "H127 1.02, H128 1.03, Al129 1.91, Al10 1.94", "H127": "N126 1.02", "Al129": "H123 1.69, H121 1.70, N126 1.91, C130 1.92"}, "bader_charges_e": {"N126": -1.69, "H127": 0.41, "Al129": 2.39, "sum over the atoms from the gas": 1.67}, "moments_muB": {"cell": 0.0, "Al1": 0.51, "Al6": -0.49}, "gap_eV": {"r²SCAN+rVV10": 1.55, "HSE06-D3(BJ)": 1.99}, "dipole_e_Å": 0.48, "other_bonds_since_the_reactants": "H121–Al129 and H123–Al129 formed, and Al6–N126 parted"}, {"state": "saddle 1", "is": "a saddle", "energy_eV": -1.59, "lengths_Å": {"Al129–N126": 1.84, "Al129–H127": 2.54, "N126–H127": 1.31}, "angles_deg": {"H127–N126–Al129": 106, "N126–H127–Al129": 44}, "imaginary_wavenumber_per_cm": 1239, "stiff_vibrations_per_cm": [1336, 1442, 1448, 3027, 3103, 3112, 3496], "bonded_neighbours_Å": {"N126": "H128 1.02, H127 1.31, Al129 1.84, Al10 1.88", "H127": "N126 1.31, Al6 2.02", "Al129": "H121 1.73, H123 1.74, N126 1.84, C130 1.93"}, "bader_charges_e": {"N126": -1.79, "H127": 0.0, "Al129": 2.39, "sum over the atoms from the gas": 1.67}, "gap_eV": {"r²SCAN+rVV10": 1.16, "HSE06-D3(BJ)": 1.65}, "dipole_e_Å": 0.3, "other_bonds_since_the_reactants": "Al6–H127, H121–Al129 and H123–Al129 formed, and Al6–N126 parted"}, {"state": "intermediate 1", "is": "a minimum", "energy_eV": -3.56, "lengths_Å": {"Al129–N126": 1.77, "Al129–H127": 3.76, "N126–H127": 3.22}, "stiff_vibrations_per_cm": [1443, 1449, 1922, 3027, 3103, 3111, 3572], "bonded_neighbours_Å": {"N126": "H128 1.01, Al129 1.77, Al10 1.79", "H127": "Al6 1.58", "Al129": "N126 1.77, H123 1.79, H121 1.79, C130 1.93"}, "bader_charges_e": {"N126": -2.0, "H127": -0.75, "Al129": 2.39, "sum over the atoms from the gas": 1.67}, "gap_eV": {"r²SCAN+rVV10": 3.1, "HSE06-D3(BJ)": 3.96}, "dipole_e_Å": 0.14, "other_bonds_since_the_reactants": "Al6–H127, H121–Al129 and H123–Al129 formed, and Al6–N126 parted"}, {"state": "saddle 2", "is": "a saddle", "energy_eV": -3.21, "lengths_Å": {"Al129–N126": 1.75, "Al129–H127": 2.74, "N126–H127": 2.96}, "angles_deg": {"H127–N126–Al129": 65, "N126–H127–Al129": 35}, "imaginary_wavenumber_per_cm": 117, "stiff_vibrations_per_cm": [1441, 1444, 1802, 3026, 3105, 3114, 3535], "bonded_neighbours_Å": {"N126": "H128 1.01, Al129 1.75, Al10 1.80", "H127": "Al6 1.61", "Al129": "H121 1.70, N126 1.75, C130 1.92"}, "bader_charges_e": {"N126": -2.01, "H127": -0.77, "Al129": 2.37, "sum over the atoms from the gas": 1.65}, "gap_eV": {"r²SCAN+rVV10": 3.41, "HSE06-D3(BJ)": 4.25}, "dipole_e_Å": 0.28, "other_bonds_since_the_reactants": "Al6–H127 and H121–Al129 formed, and Al6–N126 parted"}, {"state": "the path's end", "is": "a minimum", "energy_eV": -3.69, "lengths_Å": {"Al129–N126": 1.78, "Al129–H127": 1.78, "N126–H127": 2.8}, "stiff_vibrations_per_cm": [1443, 1447, 1736, 3024, 3101, 3108, 3550], "bonded_neighbours_Å": {"N126": "H128 1.01, Al129 1.78, Al10 1.79", "H127": "Al6 1.67, Al129 1.78", "Al129": "H127 1.78, H121 1.78, N126 1.78, C130 1.93"}, "bader_charges_e": {"N126": -2.0, "H127": -0.83, "Al129": 2.4, "sum over the atoms from the gas": 1.67}, "gap_eV": {"r²SCAN+rVV10": 3.22, "HSE06-D3(BJ)": 4.06}, "dipole_e_Å": 0.12, "other_bonds_since_the_reactants": "Al6–H127 and H121–Al129 formed, and Al6–N126 parted"}]}, "structures": {"about": "Positions in Å of the reacting groups and the atoms that hold them, with the vacuum along +z. The slab is periodic in its plane, so two bonded atoms may be printed a cell apart. The minima and saddles are r²SCAN+rVV10's.", "the path's start": "Al6 3.57 3.05 16.16; Al10 3.57 6.20 16.04; H121 6.19 4.89 17.68; H123 6.21 7.53 17.68; N126 3.77 6.23 17.97; H127 3.25 5.45 18.35; H128 3.29 7.07 18.31; Al129 5.59 6.22 18.55; C130 6.09 6.21 20.40; H131 5.74 5.30 20.90; H132 7.17 6.25 20.52; H133 5.66 7.06 20.93", "saddle 1": "Al6 3.58 3.15 16.35; Al10 3.58 6.18 16.07; H121 6.28 4.89 17.67; H123 6.16 7.46 17.69; N126 3.79 5.86 17.91; H127 3.66 4.56 17.79; H128 3.01 6.14 18.51; Al129 5.49 6.13 18.57; C130 6.09 6.19 20.40; H131 5.80 5.28 20.94; H132 7.17 6.29 20.46; H133 5.65 7.04 20.94", "saddle 2": "Al6 3.60 3.12 16.16; Al10 3.56 6.21 16.11; H121 6.18 4.71 17.66; H123 6.31 7.56 17.75; N126 3.65 6.05 17.90; H127 3.83 3.10 17.75; H128 2.97 6.57 18.46; Al129 5.03 5.36 18.73; C130 5.65 5.08 20.52; H131 5.73 4.01 20.75; H132 6.64 5.52 20.67; H133 4.97 5.53 21.25", "the path's end": "Al6 3.59 3.13 16.03; Al10 3.58 6.21 16.14; H121 6.11 4.45 17.68; H123 6.42 7.81 17.75; N126 3.73 5.92 17.90; H127 3.86 3.13 17.68; H128 3.32 6.57 18.55; Al129 4.57 4.50 18.56; C130 4.93 3.85 20.34; H131 5.47 2.90 20.32; H132 5.53 4.57 20.91; H133 4.00 3.69 20.90"}, "notes_on_the_results": {"doubts": ["As relaxed, the surface differs from the surface as it was built and described: it has gained 1 Al–N bond.", "In the path's start the surface's own atoms have moments of 1.5 μB in all, where they had almost none. So an electron has already passed, or a bond has opened, and any value that counts from that state isn't from the unreacted gas.", "A lower electronic state turned up at the path's start, and was relaxed there. The path itself was followed in a higher one.", "Another proposed path, which might be lower, came to nothing in DFT. A fragment took another site first."]}, "run_times": ["relaxations with the learned potential PET-MAD and D3(BJ) (128 atoms): 161 s on 8 vCPUs (AMD EPYC).", "search for the step's paths with the learned potential PET-MAD and D3(BJ) (133 atoms): 7,991 s on 16 vCPUs (AMD EPYC).", "r²SCAN+rVV10 relaxation in our DFT code, with the learned potential PET-MAD choosing the steps, 8 runs (128 to 133 atoms): 108 to 560 s each on 16 vCPUs (AMD EPYC, Intel Xeon).", "r²SCAN+rVV10 single point in our DFT code, with a search for lower electronic states, 13 runs (128 to 133 atoms): 154 to 466 s each on 16 vCPUs (AMD EPYC, AMD EPYC 9755, Intel Xeon, Intel Xeon 6975P-C).", "r²SCAN+rVV10 relaxation of a molecule in our DFT code, with the learned potential PET-MAD choosing the steps (5 atoms): 22 s on 8 vCPUs (AMD EPYC).", "r²SCAN+rVV10 single point of a molecule in our DFT code, with a search for lower electronic states (5 atoms): 33 s on 8 vCPUs (AMD EPYC).", "r²SCAN+rVV10 search for saddles and their ends in our DFT code, with the learned potential PET-MAD choosing the steps (133 atoms): 12,361 s on 16 vCPUs (Intel Xeon).", "rev-vdW-DF2 single point of a molecule in our DFT code, with a search for lower electronic states (5 atoms): 14 s on 8 vCPUs (AMD EPYC).", "RPBE single point of a molecule in our DFT code, with a search for lower electronic states (5 atoms): 26 s on 8 vCPUs (Intel Xeon).", "HSE06-D3(BJ) single point of a molecule in our DFT code, with a search for lower electronic states (5 atoms): 14 s on 8 vCPUs (AMD EPYC).", "rev-vdW-DF2 single point in our DFT code, with a search for lower electronic states (128 atoms): 96 s on 16 vCPUs (Intel Xeon 6975P-C).", "RPBE single point in our DFT code, with a search for lower electronic states (128 atoms): 90 s on 16 vCPUs (Intel Xeon).", "HSE06-D3(BJ) single point in our DFT code, with a search for lower electronic states (128 atoms): 388 s on 16 vCPUs (AMD EPYC).", "rev-vdW-DF2 single points on 5 structures in our DFT code, with a search for lower electronic states (133 atoms): 490 s on 16 vCPUs (AMD EPYC).", "RPBE single points on 5 structures in our DFT code, with a search for lower electronic states (133 atoms): 1,327 s on 16 vCPUs (Intel Xeon).", "HSE06-D3(BJ) single points on 5 structures in our DFT code, with a search for lower electronic states (133 atoms): 93 s on one H100.", "r²SCAN+rVV10 force constants by finite differences in our DFT code, 6 runs (128 to 133 atoms): 318 to 2,516 s each on 16 vCPUs (AMD EPYC, Intel Xeon).", "r²SCAN+rVV10 force constants by finite differences in our DFT code (5 atoms): 126 s on 8 vCPUs (Intel Xeon)."]}